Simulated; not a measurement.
{"series": "Core levels of the products of the adsorption of BF3 on the metals, nitrides and oxides that meet in selective deposition", "what_changes": "the surface", "about": "These values are gathered from the members' own records, and the series may have further members that aren't given here. A pair of members is compared in the methods that have both. The methods disagree on it if two put it in opposite orders, each by more than any stated margin, and it's otherwise too close to tell if one is within that margin. Signs are counted likewise. A percentage is null where the mean size is within the margin. Agreement between methods doesn't show that they're right.", "quantities": [{"quantity": "B 1s binding energy from the clean face's vacuum level, in eV", "methods_and_checks": ["Plane-wave PAW DFT in VASP 6.6.1, as the difference of total energies with and without a core hole, corrected on a surface for the hole's periodic images. Each functional takes the same structure, which r²SCAN+rVV10 in our DFT code relaxed, mostly from a learned potential's proposal. Each element's binding energies are tied to one measured line, so the functionals' agreement on their size shows little, and it's their changes between members that test them. The runs have a frozen core, and on our test molecules r²SCAN's 2p shifts of Al, Si, P and S were on average 6 to 7% larger than all-electron PySCF's, by up to 0.6 eV, and some metals' were off by as large a share or more. A small shift whose initial- and final-state parts nearly cancel can be off by a larger one. A member with unlike atoms of an element gives the sort that its note names. Unless the quantity names an element, that atom can be of another element from one member to the next, as the one that binds comes first. Outside metals each face has its own zero, its vacuum level, so a change of binding energy between faces includes that of their potentials, and spectra wouldn't show it as it stands. Members can differ in their site and coverage, and their own records have the known errors."], "members": [{"member": "amorphous SiO₂ with 4.1 OH per nm²", "note": "1s of B in BF2, bonded to 2 F, and to O of the surface; its sort is unchecked against measurements", "r²SCAN": 200.68, "HSE06": 200.64, "PBEsol": 200.46}, {"member": "amorphous SiO₂ with 4.1 Si–CH₃ per nm²", "note": "1s of B in BF2, bonded to 2 F, and to C of the surface; its sort is unchecked against measurements", "r²SCAN": 198.61, "HSE06": 198.56, "PBEsol": 198.52}], "agreement": {"margin": 0.1, "all methods": {"on_each_member's_sign": {"agree": 2, "disagree": 0}, "on_each_pair's_order": {"agree": 1, "disagree": 0}}, "HSE06 against r²SCAN": {"on_each_member's_sign": {"agree": 2, "disagree": 0}, "on_each_pair's_order": {"agree": 1, "disagree": 0}, "mean_difference": -0.045, "mean_absolute_difference_as_percent_of_the_mean_size": 0.0, "mean_absolute_difference_in_changes_between_members_as_percent_of_their_mean_size": 0.5}, "PBEsol against r²SCAN": {"on_each_member's_sign": {"agree": 2, "disagree": 0}, "on_each_pair's_order": {"agree": 1, "disagree": 0}, "mean_difference": -0.155, "mean_absolute_difference_as_percent_of_the_mean_size": 0.1, "mean_absolute_difference_in_changes_between_members_as_percent_of_their_mean_size": 6.3}}}, {"quantity": "shift from free BF3's B bonded to 3 F, in eV", "methods_and_checks": ["Plane-wave PAW DFT in VASP 6.6.1, as the difference of total energies with and without a core hole, corrected on a surface for the hole's periodic images. Each functional takes the same structure, which r²SCAN+rVV10 in our DFT code relaxed, mostly from a learned potential's proposal. Each element's binding energies are tied to one measured line, so the functionals' agreement on their size shows little, and it's their changes between members that test them. The runs have a frozen core, and on our test molecules r²SCAN's 2p shifts of Al, Si, P and S were on average 6 to 7% larger than all-electron PySCF's, by up to 0.6 eV, and some metals' were off by as large a share or more. A small shift whose initial- and final-state parts nearly cancel can be off by a larger one. A member with unlike atoms of an element gives the sort that its note names. Unless the quantity names an element, that atom can be of another element from one member to the next, as the one that binds comes first. Outside metals each face has its own zero, its vacuum level, so a change of binding energy between faces includes that of their potentials, and spectra wouldn't show it as it stands. Members can differ in their site and coverage, and their own records have the known errors."], "members": [{"member": "amorphous SiO₂ with 4.1 OH per nm²", "note": "1s of B in BF2, bonded to 2 F, and to O of the surface; counted from free BF3's B bonded to 3 F; its sort is unchecked against measurements", "r²SCAN": -2.23, "HSE06": -2.22, "PBEsol": -2.29}, {"member": "amorphous SiO₂ with 4.1 Si–CH₃ per nm²", "note": "1s of B in BF2, bonded to 2 F, and to C of the surface; counted from free BF3's B bonded to 3 F; its sort is unchecked against measurements", "r²SCAN": -4.3, "HSE06": -4.3, "PBEsol": -4.22}], "agreement": {"margin": 0.1, "all methods": {"on_each_member's_sign": {"agree": 2, "disagree": 0}, "on_each_pair's_order": {"agree": 1, "disagree": 0}}, "HSE06 against r²SCAN": {"on_each_member's_sign": {"agree": 2, "disagree": 0}, "on_each_pair's_order": {"agree": 1, "disagree": 0}, "mean_difference": 0.005, "mean_absolute_difference_as_percent_of_the_mean_size": 0.2, "mean_absolute_difference_in_changes_between_members_as_percent_of_their_mean_size": 0.5}, "PBEsol against r²SCAN": {"on_each_member's_sign": {"agree": 2, "disagree": 0}, "on_each_pair's_order": {"agree": 1, "disagree": 0}, "mean_difference": 0.01, "mean_absolute_difference_as_percent_of_the_mean_size": 2.1, "mean_absolute_difference_in_changes_between_members_as_percent_of_their_mean_size": 6.8}}}, {"quantity": "F 1s binding energy from the clean face's vacuum level, in eV", "methods_and_checks": ["Plane-wave PAW DFT in VASP 6.6.1, as the difference of total energies with and without a core hole, corrected on a surface for the hole's periodic images. Each functional takes the same structure, which r²SCAN+rVV10 in our DFT code relaxed, mostly from a learned potential's proposal. Each element's binding energies are tied to one measured line, so the functionals' agreement on their size shows little, and it's their changes between members that test them. The runs have a frozen core, and on our test molecules r²SCAN's 2p shifts of Al, Si, P and S were on average 6 to 7% larger than all-electron PySCF's, by up to 0.6 eV, and some metals' were off by as large a share or more. A small shift whose initial- and final-state parts nearly cancel can be off by a larger one. A member with unlike atoms of an element gives the sort that its note names. Unless the quantity names an element, that atom can be of another element from one member to the next, as the one that binds comes first. Outside metals each face has its own zero, its vacuum level, so a change of binding energy between faces includes that of their potentials, and spectra wouldn't show it as it stands. Members can differ in their site and coverage, and their own records have the known errors."], "members": [{"member": "amorphous SiO₂ with 4.1 OH per nm²", "note": "1s of F, bonded to Si of the surface; its sort is unchecked against measurements", "r²SCAN": 693.3, "HSE06": 693.23, "PBEsol": 693.17}, {"member": "amorphous SiO₂ with 4.1 Si–CH₃ per nm²", "note": "1s of F, bonded to Si of the surface; its sort is unchecked against measurements", "r²SCAN": 691.69, "HSE06": 691.61, "PBEsol": 691.61}], "agreement": {"margin": 0.1, "all methods": {"on_each_member's_sign": {"agree": 2, "disagree": 0}, "on_each_pair's_order": {"agree": 1, "disagree": 0}}, "HSE06 against r²SCAN": {"on_each_member's_sign": {"agree": 2, "disagree": 0}, "on_each_pair's_order": {"agree": 1, "disagree": 0}, "mean_difference": -0.075, "mean_absolute_difference_as_percent_of_the_mean_size": 0.0, "mean_absolute_difference_in_changes_between_members_as_percent_of_their_mean_size": 0.6}, "PBEsol against r²SCAN": {"on_each_member's_sign": {"agree": 2, "disagree": 0}, "on_each_pair's_order": {"agree": 1, "disagree": 0}, "mean_difference": -0.105, "mean_absolute_difference_as_percent_of_the_mean_size": 0.0, "mean_absolute_difference_in_changes_between_members_as_percent_of_their_mean_size": 3.1}}}, {"quantity": "shift from free BF3's F bonded to B, in eV", "methods_and_checks": ["Plane-wave PAW DFT in VASP 6.6.1, as the difference of total energies with and without a core hole, corrected on a surface for the hole's periodic images. Each functional takes the same structure, which r²SCAN+rVV10 in our DFT code relaxed, mostly from a learned potential's proposal. Each element's binding energies are tied to one measured line, so the functionals' agreement on their size shows little, and it's their changes between members that test them. The runs have a frozen core, and on our test molecules r²SCAN's 2p shifts of Al, Si, P and S were on average 6 to 7% larger than all-electron PySCF's, by up to 0.6 eV, and some metals' were off by as large a share or more. A small shift whose initial- and final-state parts nearly cancel can be off by a larger one. A member with unlike atoms of an element gives the sort that its note names. Unless the quantity names an element, that atom can be of another element from one member to the next, as the one that binds comes first. Outside metals each face has its own zero, its vacuum level, so a change of binding energy between faces includes that of their potentials, and spectra wouldn't show it as it stands. Members can differ in their site and coverage, and their own records have the known errors."], "members": [{"member": "amorphous SiO₂ with 4.1 OH per nm²", "note": "1s of F, bonded to Si of the surface; counted from free BF3's F bonded to B; its sort is unchecked against measurements", "r²SCAN": -1.51, "HSE06": -1.58, "PBEsol": -1.61}, {"member": "amorphous SiO₂ with 4.1 Si–CH₃ per nm²", "note": "1s of F, bonded to Si of the surface; counted from free BF3's F bonded to B; its sort is unchecked against measurements", "r²SCAN": -3.12, "HSE06": -3.2, "PBEsol": -3.18}], "agreement": {"margin": 0.1, "all methods": {"on_each_member's_sign": {"agree": 2, "disagree": 0}, "on_each_pair's_order": {"agree": 1, "disagree": 0}}, "HSE06 against r²SCAN": {"on_each_member's_sign": {"agree": 2, "disagree": 0}, "on_each_pair's_order": {"agree": 1, "disagree": 0}, "mean_difference": -0.075, "mean_absolute_difference_as_percent_of_the_mean_size": 3.2, "mean_absolute_difference_in_changes_between_members_as_percent_of_their_mean_size": 0.6}, "PBEsol against r²SCAN": {"on_each_member's_sign": {"agree": 2, "disagree": 0}, "on_each_pair's_order": {"agree": 1, "disagree": 0}, "mean_difference": -0.08, "mean_absolute_difference_as_percent_of_the_mean_size": 3.5, "mean_absolute_difference_in_changes_between_members_as_percent_of_their_mean_size": 2.5}}}, {"quantity": "shift from the substrate's own line, of a surface atom that the species has changed, in eV", "methods_and_checks": ["Plane-wave PAW DFT in VASP 6.6.1, as the difference of total energies with and without a core hole, corrected on a surface for the hole's periodic images. Each functional takes the same structure, which r²SCAN+rVV10 in our DFT code relaxed, mostly from a learned potential's proposal. Each element's binding energies are tied to one measured line, so the functionals' agreement on their size shows little, and it's their changes between members that test them. The runs have a frozen core, and on our test molecules r²SCAN's 2p shifts of Al, Si, P and S were on average 6 to 7% larger than all-electron PySCF's, by up to 0.6 eV, and some metals' were off by as large a share or more. A small shift whose initial- and final-state parts nearly cancel can be off by a larger one. A member with unlike atoms of an element gives the sort that its note names. Unless the quantity names an element, that atom can be of another element from one member to the next, as the one that binds comes first. Outside metals each face has its own zero, its vacuum level, so a change of binding energy between faces includes that of their potentials, and spectra wouldn't show it as it stands. Members can differ in their site and coverage, and their own records have the known errors."], "members": [{"member": "amorphous SiO₂ with 4.1 OH per nm²", "note": "1s of surface O bonded to Si, and to B of the species; its sort is unchecked against measurements", "r²SCAN": 0.51, "HSE06": 0.55, "PBEsol": 0.51}, {"member": "amorphous SiO₂ with 4.1 Si–CH₃ per nm²", "note": "2p3/2 of surface Si bonded to 2 O and C, and to F of the species; its sort is unchecked against measurements", "r²SCAN": -0.35, "HSE06": -0.33, "PBEsol": -0.3}], "agreement": {"margin": 0.1, "all methods": {"on_each_member's_sign": {"agree": 2, "disagree": 0}, "on_each_pair's_order": {"agree": 1, "disagree": 0}}, "HSE06 against r²SCAN": {"on_each_member's_sign": {"agree": 2, "disagree": 0}, "on_each_pair's_order": {"agree": 1, "disagree": 0}, "mean_difference": 0.03, "mean_absolute_difference_as_percent_of_the_mean_size": 7.0, "mean_absolute_difference_in_changes_between_members_as_percent_of_their_mean_size": 2.3}, "PBEsol against r²SCAN": {"on_each_member's_sign": {"agree": 2, "disagree": 0}, "on_each_pair's_order": {"agree": 1, "disagree": 0}, "mean_difference": 0.025, "mean_absolute_difference_as_percent_of_the_mean_size": 5.8, "mean_absolute_difference_in_changes_between_members_as_percent_of_their_mean_size": 5.8}}}]}